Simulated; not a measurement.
{"material": "Sn(100) on MgF₂(101) (rutile structure)", "family": "metal films on oxides and halides", "design": {"metal": "Sn(100)", "substrate": "MgF2(101)"}, "interface": "Sn(100) on MgF₂(101) (rutile structure)", "metal_structure": "β-tin", "model": "A clean film on a clean face, at 0 K. It is strained to a common cell with at least six of its atoms to a layer, and never to a smaller one or a multiple of that, even where the two lattices match, so it usually meets the face at many different sites. The work of adhesion is the work to part them, or twice the metal's surface energy if that is less. The contact angle follows from it by the Young–Dupré equation.", "method": "r²SCAN+rVV10 with PAW at 450 eV, in the DFT code. The learned potential PET-MAD searched for the face's reconstruction and the film's placing, and DFT relaxed the lowest that it found, with the ceramic's lower half held and the film's outer layers rigid. There is no dipole correction. Each material's crystal and surface energy, and an insulator's band edges, were calculated once beforehand, and aren't among this design's timed runs.", "check_against_measurements": {"summary": "The work of adhesion was compared with published wetting, mostly read at second hand (Harding 1970, Ogino 1973, Li 1992, Gladkikh 2015, and others). Nearly all is of liquid drops, whose works were divided by 0.78, the median ratio of the liquids' measured tensions to the calculated surface energies. On 46 pairs, changes were 0.73 J/m² off, against 0.84 for predicting none, but changes of substrate alone were no better than predicting none, and Fe, Co and Ni on silica came out about 1 J/m² too low. So the least change is supported only for a change of metal. A single contact angle, fitted to all pairs, does better, at 0.60. Pairs that reacted in the laboratory were left out, though some are allowed here, such as Ti on MgO. The angle was not scored, and the height and the barrier are unchecked. Three pairs that were found later, on Y₂O₃ and BaTiO₃, were missed by 0.4 to 0.6 J/m², and leave those figures nearly as they are. Only 16 of the listed crystals were compared, so the rest are unchecked, as are films of Sb, Bi and compounds.", "properties": {"work of adhesion": {"bar": "missed, with an error in a change of 0.73 J/m² where at most 0.45 was allowed, and 73% of signs right where 80% were needed", "least_change_taken_as_resolved": "0.8 J/m²"}}, "failed": {"a work of adhesion's change between two substrates": "an error in a change of 0.68 J/m², against a bar of 0.45 and 0.60 for predicting no change"}}, "known_limit": "The work to part is the strained film's, while the metal's surface energy is the unstrained one. The contact angle, the cap on the work of adhesion and any interface energy therefore mix the two, and may be biased where the strain changes the film's area by over 5%, as it does in this cell. The size of that bias wasn't calculated.", "work_of_adhesion_J_per_m2": 0.37, "work_to_part_J_per_m2": 0.37, "work_to_part_before_sides_relax_J_per_m2": 0.38, "work_to_part_by_PET_MAD_J_per_m2": 0.06, "given_back_as_sides_relax_J_per_m2": {"film": 0.0, "ceramic": 0.01}, "contact_angle_degrees": 112, "metal_surface_energy_J_per_m2": 0.59, "ceramic_surface_energy_mean_of_both_faces_J_per_m2": 1.01, "first_layer_above_highest_ceramic_atom_angstrom": 2.87, "first_layer_to_nearest_ceramic_atom": {"Sn–F": {"least_angstrom": 3.15, "mean_angstrom": 3.26, "film_atoms": 6, "film_atoms_near_the_least": 6, "near_means_within_angstrom": 0.35}, "Sn–Mg": {"least_angstrom": 3.52, "mean_angstrom": 3.89, "film_atoms": 6, "film_atoms_near_the_least": 2, "near_means_within_angstrom": 0.35}}, "in_the_top_angstrom_of_a_cell_of_the_bare_face": "2 F and 2 Mg", "area_angstrom2": 50.8, "film_principal_strains": [-0.0271, -0.0598], "angle_as_laid_between_film_shortest_in_plane_bond_and_face_shortest_repeat_degrees": 74.5, "k_mesh": [5, 3, 1], "electron_barrier_with_HSE06_edges_eV": 3.34, "ceramic_HSE06_gap_on_its_mesh_eV": 9.54, "barrier_range_over_the_middle_atoms_eV": 0.18, "barrier_definition": "The bulk's HSE06 conduction edge, lined up on the electrostatic potential at the slab's middle atoms, less the slab's r²SCAN+rVV10 Fermi level. The range is the span of those atoms' line-ups. That span is between single sites of a thin, relaxed slab, and isn't the mean's error. In 173 test designs the innermost atoms alone moved the mean by at most about 0.25 eV.", "bulk_HSE06_and_r2SCAN_edges_seconds_on_16_CPUs": 7, "structure_relaxed_by_PET_MAD": {"cell_angstrom": [[-5.516, 0.0, 0.0], [0.0, -9.209, 0.0], [0.0, 0.0, 32.159]], "elements": ["F", "F", "F", "F", "Mg", "Mg", "Mg", "Mg", "F", "F", "F", "F", "F", "F", "F", "F", "Mg", "Mg", "Mg", "Mg", "F", "F", "F", "F", "F", "F", "F", "F", "Mg", "Mg", "Mg", "Mg", "F", "F", "F", "F", "F", "F", "F", "F", "Mg", "Mg", "Mg", "Mg", "F", "F", "F", "F", "Sn", "Sn", "Sn", "Sn", "Sn", "Sn", "Sn", "Sn", "Sn", "Sn", "Sn", "Sn", "Sn", "Sn", "Sn", "Sn", "Sn", "Sn", "Sn", "Sn", "Sn", "Sn", "Sn", "Sn"], "positions_angstrom": [[-4.519, -1.383, 5.502], [-4.519, -5.987, 5.502], [-1.76, -0.919, 5.5], [-1.76, -5.523, 5.5], [-0.538, -2.17, 6.284], [-0.538, -6.774, 6.284], [-3.295, -4.739, 6.286], [-3.295, -0.135, 6.286], [-2.177, -3.202, 6.948], [-2.177, -7.807, 6.948], [-4.936, -3.704, 6.948], [-4.936, -8.308, 6.948], [-0.666, -1.396, 8.078], [-0.666, -6.0, 8.078], [-3.423, -0.907, 8.079], [-3.423, -5.511, 8.079], [-2.265, -2.331, 8.786], [-2.265, -6.935, 8.786], [-5.024, -4.577, 8.784], [-5.024, -9.181, 8.784], [-3.857, -3.21, 9.56], [-3.857, -7.815, 9.56], [-1.098, -3.696, 9.56], [-1.098, -8.3, 9.56], [-2.312, -1.406, 10.579], [-2.316, -6.028, 10.586], [-5.076, -0.881, 10.586], [-5.069, -5.5, 10.577], [-3.919, -2.27, 11.32], [-3.928, -6.895, 11.336], [-1.16, -4.637, 11.318], [-1.171, -0.012, 11.337], [0.002, -3.214, 12.038], [-0.015, -7.808, 12.079], [-2.758, -3.694, 12.035], [-2.775, -8.311, 12.078], [-4.008, -1.406, 13.172], [-4.007, -6.008, 13.184], [-1.251, -0.9, 13.188], [-1.249, -5.503, 13.163], [-0.132, -2.424, 13.804], [-0.132, -7.012, 13.868], [-2.888, -4.487, 13.801], [-2.891, -9.099, 13.871], [-1.644, -3.261, 14.613], [-1.687, -7.8, 14.65], [-4.407, -3.662, 14.61], [-4.446, -8.308, 14.652], [-7.92, -10.579, 17.025], [-7.916, -13.571, 17.819], [-7.872, -16.656, 17.729], [-5.166, -11.645, 17.838], [-5.154, -14.623, 16.982], [-5.113, -17.763, 17.712], [-5.134, -9.012, 20.774], [-5.14, -12.11, 20.769], [-5.133, -15.17, 20.003], [-7.89, -10.067, 20.048], [-7.898, -13.13, 20.764], [-7.892, -16.211, 20.777], [-7.893, -10.692, 23.726], [-7.893, -13.761, 23.726], [-7.893, -16.831, 23.726], [-5.135, -11.459, 23.726], [-5.135, -14.529, 23.726], [-5.135, -17.598, 23.726], [-5.135, -9.157, 26.659], [-5.135, -12.227, 26.659], [-5.135, -15.296, 26.659], [-7.893, -9.924, 26.659], [-7.893, -12.994, 26.659], [-7.893, -16.064, 26.659]]}, "structure_relaxed_by_DFT": {"cell_angstrom": [[-5.516, 0.0, 0.0], [0.0, -9.209, 0.0], [0.0, 0.0, 32.159]], "elements": ["F", "F", "F", "F", "Mg", "Mg", "Mg", "Mg", "F", "F", "F", "F", "F", "F", "F", "F", "Mg", "Mg", "Mg", "Mg", "F", "F", "F", "F", "F", "F", "F", "F", "Mg", "Mg", "Mg", "Mg", "F", "F", "F", "F", "F", "F", "F", "F", "Mg", "Mg", "Mg", "Mg", "F", "F", "F", "F", "Sn", "Sn", "Sn", "Sn", "Sn", "Sn", "Sn", "Sn", "Sn", "Sn", "Sn", "Sn", "Sn", "Sn", "Sn", "Sn", "Sn", "Sn", "Sn", "Sn", "Sn", "Sn", "Sn", "Sn"], "positions_angstrom": [[-4.519, -1.383, 5.502], [-4.519, -5.987, 5.502], [-1.76, -0.919, 5.5], [-1.76, -5.523, 5.5], [-0.538, -2.17, 6.284], [-0.538, -6.774, 6.284], [-3.295, -4.739, 6.286], [-3.295, -0.135, 6.286], [-2.177, -3.202, 6.948], [-2.177, -7.807, 6.948], [-4.936, -3.704, 6.948], [-4.936, -8.308, 6.948], [-0.666, -1.396, 8.078], [-0.666, -6.0, 8.078], [-3.423, -0.907, 8.079], [-3.423, -5.511, 8.079], [-2.265, -2.331, 8.786], [-2.265, -6.935, 8.786], [-5.024, -4.577, 8.784], [-5.024, -9.181, 8.784], [-3.857, -3.21, 9.56], [-3.857, -7.815, 9.56], [-1.098, -3.696, 9.56], [-1.098, -8.3, 9.56], [-2.314, -1.407, 10.57], [-2.32, -6.022, 10.573], [-5.079, -0.883, 10.573], [-5.073, -5.498, 10.57], [-3.919, -2.27, 11.339], [-3.925, -6.891, 11.353], [-1.161, -4.632, 11.338], [-1.167, -0.013, 11.354], [-0.01, -3.198, 12.043], [-0.018, -7.797, 12.074], [-2.768, -3.704, 12.043], [-2.777, -8.315, 12.075], [-4.013, -1.39, 13.149], [-4.011, -6.006, 13.177], [-1.254, -0.895, 13.178], [-1.253, -5.509, 13.15], [-0.128, -2.4, 13.828], [-0.135, -7.002, 13.884], [-2.885, -4.5, 13.828], [-2.894, -9.106, 13.888], [-1.636, -3.267, 14.595], [-1.71, -7.78, 14.622], [-4.393, -3.631, 14.592], [-4.468, -8.323, 14.627], [-7.921, -10.576, 17.05], [-7.924, -13.578, 17.751], [-7.894, -16.686, 17.696], [-5.164, -11.662, 17.74], [-5.167, -14.677, 17.066], [-5.135, -17.768, 17.699], [-5.137, -8.999, 20.674], [-5.142, -12.07, 20.658], [-5.136, -15.129, 20.126], [-7.894, -10.109, 20.105], [-7.9, -13.165, 20.664], [-7.896, -16.244, 20.668], [-7.899, -10.696, 23.574], [-7.899, -13.766, 23.574], [-7.899, -16.836, 23.574], [-5.141, -11.464, 23.574], [-5.141, -14.533, 23.574], [-5.141, -17.603, 23.574], [-5.141, -9.162, 26.507], [-5.141, -12.231, 26.507], [-5.141, -15.301, 26.507], [-7.899, -9.929, 26.507], [-7.899, -12.999, 26.507], [-7.899, -16.068, 26.507]]}, "run_times": ["search of a film's placings with PET-MAD (72 atoms): 37 s on 16 vCPUs (AMD EPYC).", "r²SCAN+rVV10 relaxation of a slab, 5 runs (24 to 72 atoms): 34 to 128 s each on 16 vCPUs (AMD EPYC, Intel Xeon).", "r²SCAN+rVV10 levels of a slab (72 atoms): 47 s on 16 vCPUs (Intel Xeon)."]}